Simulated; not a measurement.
{"formula": "K3Ca2BiO6", "space_group": "C2/m", "property": "band gap", "method": {"name": "HSE06, without phonons or spin–orbit coupling, but for the values that name the coupling", "program": "dft", "known_error": "In our tests on 150 semiconductors to which it gave 1 to 4 eV, HSE06 missed the measured gap by 0.3 eV on average, and was up to about 1 eV too narrow in ionic ones."}, "notes": ["HSE06's band edges were sought on its k-mesh, at points where the ground state's bands lie at or near their edges, and where its own levels pointed to a narrower gap. So a place that symmetry doesn't fix is usually taken from those bands, and is only rough.", "The change that spin–orbit coupling makes to the gap is from HSE06 made self-consistent with it.", "Coordinates of k are in the reciprocal axes of the conventional cell."], "structure": {"cell": {"a": 5.954, "b": 10.303, "c": 6.474, "beta": 107.94}, "sites": [["K", "2a", 0, 0, 0], ["K", "4g", 0, 0.3289, 0], ["Ca", "4h", 0, 0.1665, 0.5], ["Bi", "2d", 0, 0.5, 0.5], ["O", "4i", 0.2611, 0, 0.6914], ["O", "8j", 0.2158, 0.348, 0.6907]], "relaxed_in": "r²SCAN", "starting_structure": "a calculated one from the Alexandria database"}, "values": {"band_gap_eV": 3.34, "gap_type": "indirect", "valence_top_at": "near k = (0.13, 1, 0.32)", "conduction_bottom_at": "Γ", "least_direct_gap_eV": 3.47, "least_direct_gap_at": "Γ", "band_gap_with_spin_orbit_eV": 3.37, "least_direct_gap_with_spin_orbit_eV": 3.48}, "ground_state": {"method": "r²SCAN", "program": "dft", "energy_above_hull_meV_per_atom": 0, "band_gap_eV": 2.32, "band_gap_with_spin_orbit_eV": 2.35, "magnetic_order": "none"}, "run_times": {"this_property": ["HSE06 single point with band energies, 2 runs (12 atoms): 9 s (3×3×3 k-mesh, bands at 1 k-point) and 61 s (63 k-points, bands at 7 k-points) on 16 vCPUs (Intel Xeon).", "HSE06+SOC single point with band energies (12 atoms, 3×3×3 k-mesh, bands at 1 k-point): 48 s on 16 vCPUs (AMD EPYC).", "Together these used 31 vCPU-minutes."]}}